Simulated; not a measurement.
{"formula": "BaYAuS3", "space_group": "Cmcm", "property": "relaxed structure and formation energy", "method": {"name": "r²SCAN", "program": "dft", "known_error": "On compounds other than oxides and halides in our tests, it missed measured formation enthalpies by 0.06 eV per atom and volumes by 1.6% on average. Its competing phases and elements may have used any of our builds. Put on one zero, their energies agreed within 0.13 meV per atom in nine of ten, but about one magnetic run in fifty ended in another state."}, "notes": ["A learned potential took the relaxation's first steps, and DFT finished it. No distortion of lower symmetry was looked for, except any that an order of spins or orbitals brings, so the crystal may be unstable against one.", "The values with spin–orbit coupling rest on a further run, with no atom moved. All the others leave it out.", "The hull is built from a list of measured and predicted phases of these elements, in the same method. Most of those were relaxed by a learned potential and then loosely by DFT, which in a few left the potential's cell as it was.", "In our tests the cohesive energies of 22 transition metals missed by 0.4 eV per atom on average, and a compound carries its elements' errors in proportion.", "A label such as S1 counts that element's sites, in the structure's order.", "The formation energy is relative to bcc Ba, hcp Y (ferromagnetic in r²SCAN, unlike the real metal; the moments lower that metal by about 40 meV per Y atom), fcc Au and orthorhombic S₈.", "Our list of phases has no other structure of this formula, so none was compared.", "The gap in r²SCAN is typically 20 to 30% too narrow, by our tests."], "structure": {"cell": {"a": 4.101, "b": 13.729, "c": 10.342}, "sites": [["Ba", "4c", 0, 0.2541, 0.25], ["Y", "4a", 0, 0, 0], ["Au", "4c", 0, 0.5402, 0.25], ["S", "4c", 0, 0.9248, 0.25], ["S", "8f", 0, 0.3651, 0.5484]], "relaxed_in": "r²SCAN", "before_relaxation": {"source": "a calculated one from the Open Quantum Materials Database", "space_group": "Pnma", "cell": {"a": 10.384, "b": 4.116, "c": 13.815}, "sites": [["Ba", "4c", 0.2476, 0.25, 0.003], ["Y", "4c", 0.494, 0.25, 0.75], ["Au", "4c", 0.2553, 0.25, 0.2877], ["S", "4c", 0.054, 0.25, 0.3847], ["S", "4c", 0.244, 0.25, 0.6734], ["S", "4c", 0.4566, 0.25, 0.3846]]}}, "values": {"formation_energy_eV_per_atom": -1.837, "energy_above_hull_meV_per_atom": 72, "cohesive_energy_eV_per_atom": 4.91, "band_gap_eV": 1.95, "gap_is_direct": false, "least_direct_gap_eV": 2.1, "density_g_per_cm3": 5.92, "volume_Å3_per_atom": 24.26, "magnetic_order": "none", "formation_energy_with_spin_orbit_eV_per_atom": -1.836, "band_gap_with_spin_orbit_eV": 1.93, "least_direct_gap_with_spin_orbit_eV": 2.06, "dimensions_of_bonding": 3, "is_polar": false, "nearest_neighbours_Å": {"Au–S": 2.46, "Y–S": 2.78, "Ba–S": 3.11}, "neighbours": {"Ba": "8 S (2 at 3.11, 4 at 3.35 and 2 at 3.44 Å)", "Y": "6 S (2 at 2.78 and 4 at 2.81 Å) and 4 Au at 3.35 Å [YS₆ octahedron, angles 85 to 95°]", "Au": "4 S (2 at 2.46 and 2 at 2.59 Å) and 4 Y at 3.35 Å [AuS₄ tetrahedron, angles 105 to 116°]", "S1": "2 Au at 2.59 Å, 2 Y at 2.78 Å and 2 Ba at 3.11 Å", "S2": "1 Au at 2.46 Å, 2 Y at 2.81 Å and 3 Ba (2 at 3.35 and 1 at 3.44 Å)"}, "shortest_distances_of_other_pairs_Å": {"Ba–Au": 3.58}, "lowest_mixture_of_other_formulas": [{"formula": "BaY2S4", "space_group": "Pnma", "share_of_atoms": 0.583, "formation_energy_eV_per_atom": -2.488, "structure_is_from": "the Materials Project"}, {"formula": "BaAu2S2", "space_group": "I4_1/amd", "share_of_atoms": 0.417, "formation_energy_eV_per_atom": -1.099}], "energy_above_that_mixture_meV_per_atom": 72}, "notes_on_the_results": {"notes": ["The crystal's relaxation began in space group Pnma with 24 atoms in the primitive cell, and ended within 0.03 Å of the higher symmetry of space group Cmcm.", "Through its 8 S, Ba shares faces with 2 Ba, edges with 4 Ba, 6 Y and 3 Au, and corners with 4 Y and 4 Au. Through its 6 S, Y shares edges with 6 Ba, 2 Y and 4 Au, and corners with 4 Ba and 2 Y (Y–S–Y 136°). Through its 4 S, Au shares edges with 3 Ba and 4 Y, and corners with 4 Ba and 2 Au (Au–S–Au 105°).", "No moments survive from a start with parallel spins.", "The band gap is indirect, from Γ to the zone-boundary point k = (0, 1, 0). The least direct gap lies at the zone-boundary point k = (0, 1, 0). Here k is in the reciprocal axes of the conventional cell."]}, "run_times": {"relaxation_and_ground_state": ["The learned potential PET-MAD, first guess at the structure, which DFT may not use (24 atoms): 19 s on 4 vCPUs (AMD EPYC).", "r²SCAN single point, 4 runs: from 12 s (12 atoms, 24 k-points) to 37 s (24 atoms, 20 k-points, spin-polarised) on 4 vCPUs (Intel Xeon), summing to 93 s.", "r²SCAN relaxation, 2 runs (24 atoms): 24 s (20 k-points, 7 steps) and 25 s (72 k-points, 2 steps) on 16 vCPUs (Intel Xeon).", "r²SCAN relaxation (12 atoms, 48 k-points, 2 steps): 16 s on 4 vCPUs (Intel Xeon).", "r²SCAN single point with band energies, 2 runs (12 atoms, 48 k-points): 16 s (bands at 8 k-points) and 30 s (bands at 52 k-points) on 4 vCPUs (Intel Xeon).", "r²SCAN+SOC single point with band energies (12 atoms, 24 k-points, bands at 9 k-points): 23 s on 16 vCPUs (Intel Xeon).", "Together these used 31 vCPU-minutes."]}}